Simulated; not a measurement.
{"film": "amorphous In–Ga–Zn oxide (In:Ga:Zn = 2:1:1)", "defect": "one added H", "method": "Plane-wave PAW DFT in VASP 6.6.1, with the potentials In_d, Ga_d_GW, Zn, O and H, at 450 eV, in a periodic amorphous cell of about 72 metal atoms, made self-consistent at the one k-point (¼, ¼, ¼). Each run begins with a rough one in PBEsol, which in a charged cell gives a BRMIX warning, as it starts from neutral atoms. Every run is a single point at a structure that r²SCAN relaxed in our DFT code, in a cell that a learned potential had quenched. A defect's structure is a minimum from a search about one site. It needn't be the lowest there, nor its charge the stable one. The cell has one defect for about 100 O, and a uniform background cancels any charge. Its O are matched to the perfect film's by the least movement, which also names any vacant site, and a distance from the defect is from the nearest of that site and its H. r²SCAN and LAK are meta-GGAs, and HSE06 is a screened hybrid. A shift is a core electron's binding energy, as XPS sees it, less its element's mean in the perfect cell. An initial-state shift has no hole, and is that of the depth of r²SCAN's 1s level, for the metals too. A shift with the hole comes from the cost in total energy of taking an electron from one atom's O 1s, In 3d, Ga 2p or Zn 2p shell and out of the cell, while the valence electrons relax, without spin, and the atoms and the other core electrons are held. That cost less the 1s level's depth is set against its mean over eight O, or two atoms of that metal, drawn at random from the perfect cell, and the difference is added to the initial-state shift. A defect's cell is aligned with the perfect one on the levels of the half of the atoms that lie furthest from the defect. The atoms described are any hydroxyl's O, the nearest metal to any H on metal and, where electrons are trapped, the nearby metal or pair of metals whose spheres gain most s electrons in r²SCAN. Beside an H, those must also match the metals that hold the electrons in our DFT code. If that leaves no O or no metal, the most changed one is added, which is that within 4 Å whose 1s level the defect moves most, up or down. In, Ga and Zn count as bonded to O within 2.65, 2.35 and 2.5 Å, and to H within 2.45, 2.2 and 2.25, and H to O within 1.3.", "film's_making": "The film is modelled by 8 cubic, periodic and stoichiometric cells of 171 atoms, with no surface and no hydrogen of their own. A learned potential cooled each from a melt, at 10 K/ps from 1,900 to 700 K, at no pressure. r²SCAN relaxed the cells to zero pressure, though a cube keeps a shear stress of about 1 GPa, and aged them: it put a vacancy (neutral, and +2) or a proton at each O, or a hydride beside each metal atom, relaxed, undid that and relaxed again, and kept any form that was over 0.04 eV lower with no O–O or metal–metal bond. A wider search can still find lower ones. A sputtered or ALD film isn't made so, and its structure may differ.", "known_errors": "An initial-state shift can have the wrong sign beside a defect: in our first 450 or so defects, r²SCAN's hole added 0.4 to 1.0 eV at a hydroxyl, and took 0.3 to 1.0 eV from a metal with trapped electrons, 0.2 ± 0.1 from a hydride's metal and 0.1 ± 0.2 from an O beside a vacancy. Beside a charged defect that was alone, with no free carriers, the shifts would be roughly 0.2 eV higher for each positive charge and lower for each negative one, which can be 100% of them, and that isn't added. The few drawn atoms leave the zero of the shifts with a hole unsure by about 0.04 eV, or 8% of a shift of 0.5 eV. In five defects' cells, a cutoff of 600 eV or four k-points moved r²SCAN's shifts by at most 0.01 eV, or 2% of their mean size. Between gases, such shifts were within about 5% of those of PySCF with all electrons, though each metal had only two or three gases. No larger cell was tried, and no second code has repeated a film.", "lab_check": "Against hydroxyls' measured O 1s shifts in eight crystalline hydroxides and oxyhydroxides, r²SCAN's were 14% (0.16 eV) off on average, mostly too small, which passes our bar of 25%. LAK's and HSE06's were 12% off. In amorphous InGaZnO₄, ZnGa₂O₄ and ZnAl₂O₄, seven separations of O 1s from a metal's line, less the same in that metal's own oxide, were 92% (0.23 eV) off in r²SCAN, which misses that bar, though the sources themselves scatter by 0.1 to 0.3 eV. The shifts of metal–metal bonds in GaSe and InSe had the right sign and were 33% too small, but are too few for a test. No shift at a vacancy or a hydride was checked.", "series": "XPS shifts: added H atoms in amorphous In–Ga–Zn oxide (In:Ga:Zn = 2:1:1)", "cell": {"name": "cell 7, site 149", "atoms_with_no_defect": "In36 Ga18 Zn18 O99", "side_Å": 13.11, "film's_density_g/cm³": 6.1}, "charge": "+1", "hydrogen_is": "a hydroxyl", "atoms_within_4_Å_of_the_defect_or_described_below,_by_their_numbers_in_this_cell,_xyz_in_Å": "H 171: 0.00 0.00 0.00; O 78: 0.13 0.94 -0.25; O 149: -0.02 -1.67 1.40; O 108: 0.63 -1.92 -1.30; Zn 56: -0.36 1.18 -2.23; In 29: 2.30 1.38 -0.01; O 76: 2.03 0.26 1.88; O 120: -1.83 0.01 2.13; In 33: 0.17 0.66 2.73; In 21: 2.05 -1.88 1.53; In 2: -0.86 3.04 0.41; In 32: -3.04 -0.75 0.64; O 82: 2.70 0.23 -1.74; O 138: -1.25 -0.39 -2.99; In 28: -0.34 -3.29 0.00; O 163: -1.24 2.81 -1.64; Ga 43: -0.35 -1.97 -2.88; O 92: -2.41 -2.68 0.07; O 102: 0.32 2.82 2.29; Zn 67: -1.19 -1.81 2.94; O 142: 1.57 3.41 -0.15; In 18: 2.61 -1.97 -1.94", "about_this_form": ["A wider search in r²SCAN has since found a lower form at this site and charge."], "atoms": [{"line": "O 1s of atom 78", "is": "a hydroxyl's O", "neighbours_(and_how_many_O_each_metal_has)": "Zn at 2.06 Å (4 O), In at 2.23 Å (5 O), In at 2.42 Å (6 O); H at 0.978 Å", "from_the_defect_Å": 0.98, "in_the_perfect_film": "Zn at 2.06 Å (4 O), In at 2.16 Å (5 O), In at 2.20 Å (6 O), In at 2.22 Å (6 O)", "moved_from_there_Å": 0.31, "initial-state_shift_in_r²SCAN_eV": 0.97, "of_which_the_change_from_the_perfect_film_eV": 1.1, "shift_with_the_hole_eV": {"r²SCAN": 1.58, "LAK": 1.71, "HSE06": 1.59}}, {"line": "In 3d of atom 2", "is": "the most changed metal within 4 Å", "neighbours": "O at 2.10, 2.12, 2.12, 2.23, 2.42 and 2.52 Å; nearest metal Zn at 3.27 Å", "from_the_defect_Å": 3.18, "in_the_perfect_film": "O at 2.10, 2.11, 2.15, 2.20, 2.27 and 2.60 Å; nearest metal Zn at 3.15 Å", "moved_from_there_Å": 0.12, "initial-state_shift_in_r²SCAN_eV": 0.07, "of_which_the_change_from_the_perfect_film_eV": 0.32, "shift_with_the_hole_eV": {"r²SCAN": 0.0, "LAK": 0.03, "HSE06": -0.01}}], "other_atoms_within_4_Å": {"columns": "the atom (and its neighbours), its distance from the defect in Å, its initial-state shift in r²SCAN, and the change in that from the perfect film, in eV", "rows": ["O 149 (In2Zn, was In3Zn) 2.18 -0.55 -0.09", "O 108 (In2Ga) 2.40 -0.16 0.03", "Zn 56 (4 O) 2.55 0.10 0.10", "In 29 (5 O) 2.68 0.50 0.16", "O 76 (In4) 2.78 0.57 0.24", "O 120 (In3Zn) 2.81 0.28 0.00", "In 33 (5 O, was 6 O) 2.82 0.80 0.30", "In 21 (5 O) 3.18 -0.07 0.04", "In 32 (4 O) 3.20 0.57 0.12", "O 82 (In3) 3.22 0.09 0.06", "O 138 (GaZn2) 3.26 0.24 0.06", "In 28 (5 O) 3.30 -0.15 -0.04", "O 163 (InGaZn) 3.48 -0.12 0.21", "Ga 43 (4 O) 3.51 -0.07 0.07", "O 92 (In4) 3.60 0.66 -0.09", "O 102 (In4) 3.65 0.35 0.31", "Zn 67 (4 O) 3.65 0.08 0.28", "O 142 (In4) 3.76 0.21 0.20", "In 18 (6 O) 3.80 0.03 0.07"]}, "initial-state_shifts_in_r²SCAN_of_the_cell's_98_O_other_than_a_hydroxyl's": {"mean_change_from_the_perfect_film_of_the_10_within_4_Å_eV": 0.09, "greatest_eV": {"here": 0.95, "at_the_same_sites_in_the_perfect_film": 0.89}, "number_over_+0.8_eV": {"here": 3, "at_the_same_sites_in_the_perfect_film": 2}}, "rough_addition_to_the_shifts_beside_the_defect_if_it_were_alone,_with_no_background_or_free_carriers,_as_a_point_charge_in_the_film's_calculated_static_permittivity_eV": 0.18, "mean_seconds_for_one_hole_on_16_vCPUs,_with_the_last_two_starting_from_r²SCAN's_orbitals": {"the start in PBEsol": 278, "r²SCAN": 522, "LAK": 602, "HSE06": 3168}, "run_times": ["r²SCAN ground state, with core levels and field gradients, in VASP, 2 runs (171 to 172 atoms): 644 to 834 s each on 16 vCPUs (AMD EPYC, Intel Xeon).", "single points with a core hole in r²SCAN, then LAK, then HSE06, in VASP, 2 runs (172 atoms): 3,890 to 5,249 s each on 16 vCPUs (AMD EPYC, Intel Xeon).", "LAK ground state, with core levels and field gradients, in VASP (172 atoms): 759 s on 16 vCPUs (Intel Xeon).", "HSE06 ground state, with core levels and field gradients, in VASP (172 atoms): 3,688 s on 16 vCPUs (AMD EPYC)."]}